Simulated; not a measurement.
{"subject": "A step of wet etching: the Si–Si bond of SiH(SiH₃)₂–SiH₃, attacked in water by OH⁻, with 2 further water molecules", "context": "The cluster is a free molecule that stands for one site of silicon, with no lattice to hold it. The etchant is met in TMAH, KOH and ammonia baths. Clusters and etchants are crossed systematically, so this needn't be a workable etch, and one step's rate isn't a film's etch rate.", "cluster_smiles": "[SiH3][SiH:1]([SiH3])[SiH3:2]", "etchant_smiles": "[OH-:3]", "numbered_atoms": "1 is the centre, 2 leaves it, and 3 or an atom like it attacks. Protons on N, O, S and halogens are free to move, so the names are of the starting forms.", "total_charge": -1, "method": {"search": "A learned potential (OrbMol-v2), with a correction for the solvent that we fitted to DFT, searched at random for the complexes, intermediates and saddles, with protons passing directly or by way of the other molecules. It kept only paths on which the named etchant breaks the named bond, though a water may bind the centre too, and which leave the cluster's other bonds whole. So an attack by another of the molecules, on another bond or on a capping group may be faster. Most of that search ran on a quicker network that we taught to copy the potential, which then refined the lowest. All structures are closed shells, so no path by way of radicals, or of the solid's own electrons and holes, was searched.", "structures_and_vibrations": "B3LYP-D4 in PySCF, in a C-PCM continuum of water with SMD's radii (but at least 2 Å for metals), then converged the lowest candidates, followed each saddle downhill to both its ends by relaxations in short steps, and gave the vibrations, by differences of its forces. Its basis is def2-SVP on H to F, and def2-TZVP on heavier atoms without the main groups' f functions, with diffuse functions on N, chalcogens and halogens. Every structure, vibration and energy here is from DFT or beyond. ", "energies": "Final energies are single points by PySCF, in the def2-TZVPD basis with density fitting, in SMD's continuum of water at 25 °C, with SMD18's radii for Br and I and at least 2 Å for each metal. Elements past Kr have def2's scalar-relativistic core potentials, and there is no other relativity, no spin–orbit coupling and no counterpoise correction. The second continuum is C-PCM, with 1.2 times the van der Waals radii (1.32 Å for H, and at least 2.4 Å for metals) and no surface tensions. The values in a vacuum are on the same structures. There most ions with two or more negative charges don't bind their last electrons, which only the basis holds in. CCSD(T) is a composite estimate of its basis limit in a vacuum, with ωB97M-V's solvation energy added: Hartree–Fock in quadruple zeta, MP2's correlation extrapolated from triple and quadruple zeta (both by PySCF), and Psi4's DLPNO-CCSD(T) less its local MP2 in triple zeta, with its normal cut-offs, but for a tight one on pairs and looser ones on triples. The bases are jun-cc-pV(n+d)Z for H, B to F and Al to Cl, cc-pwCVnZ for the d block, and aug-cc-pwCVnZ less its highest diffuse shell for the heavier p block, with core potentials from Cu on. The d block's outer cores and the heavier p block's d shells are correlated, and other cores are frozen. On 14 small reactions of ours, the local approximation was 0.014 eV (0.6% of their mean size) from canonical CCSD(T) on average, and at most 0.04 eV (3%), and bound every complex a little too weakly.", "charges_and_bond_orders": "Charges, Wiberg's bond orders (both in intrinsic atomic orbitals) and frontier levels are ωB97M-V's in SMD. Atoms are numbered by their lines in that point's own structure, and angles are in degrees.", "free_energies": "A free energy adds to each method's energy the zero-point and thermal terms of a rigid rotor and harmonic oscillator, with Grimme's free-rotor entropy for soft modes, at 1 mol/L. Each state is the lowest arrangement that was found for it, with no symmetry number or entropy of conformers, so values are for one bond. Changes of conformer and of hydrogen bonds, the moves of protons away from an intermediate's centre or within the reactants' and products' complexes, and a metal's uptake of water are all taken to be fast.", "barriers_and_rates": "The barrier is the largest rise in free energy along the path, from the separate reactants, their complex, or any intermediate that is reached before that rise's top. B3LYP-D4, with estimated thermal terms, judges which minima off the path are so reached. But where such a minimum seemed deep enough to raise the barrier, and its way in lay within about 30 kJ/mol of that top, ωB97M-V at 25 °C settles it for all methods. Every method's barrier is along the path that is lowest by ωB97M-V, which needn't be its own lowest. Rates are Eyring's, with no tunnelling or recrossing. The continuum is that of pure water at 25 °C at every temperature, which is a rough stand-in for a hot or concentrated bath, and its own entropy is counted in the energy. Bringing molecules together costs a gas's entropy here, so a barrier from the separate reactants probably grows too fast with temperature, by roughly 15 kJ/mol in 100 K, and these rates give no reliable activation energy."}, "known_errors": "These calculations missed their check against measurements, in every method. On 31 measured rates of molecules in water, ωB97M-V's barriers are 13 kJ/mol (17%) off on average, which is over a hundredfold in rate. It orders 49 of 53 clearly different pairs of molecules' rates rightly, but its differences are about as far off as the measured ones are large. Against 19 etch rates of Si, Ge and their compounds, each taken as one site's barrier, it's 27 kJ/mol (30%) off, and orders only 16 of 21 clear pairs rightly, so it doesn't predict selectivities. Its 22 activation energies are 30 kJ/mol (51%) too low on average. No molecule tested an oxidation, fluoride's attack on Si, or any bond of Si or Ge but Si–O, and nothing tested HfO₂, ZrO₂, a low-k film or any III–V compound but AlN. For Si–Si and Si–H bonds, ωB97M-V's barriers are 4 kJ/mol (5%) off on average against five etch rates of silicon, in baths with no oxidant. Water's own path also runs in such a bath, so a barrier above water's doesn't mean that this etchant slows the step. In our own tests, three new searches in place of the one, with an earlier and less thorough way of following them up, moved 102 barriers by 4 kJ/mol (6%) on average, 13 of them by over 10, and by at most 26. Converging and vibrating the structures again in a triple-zeta basis on every atom moved 21 smaller cases' barriers by 1.2 kJ/mol (1.4%) on average, and by at most 4. The forces leave out the grid's response. Adding it, on a finer grid, moved 34 structures' free energies by 0.3 kJ/mol on average (0.4% of a typical barrier), and by at most 3.", "separate_reactants": {"about": "The zero of every level is the cluster alone at 1 mol/L, and the etchant together with its waters at 1 mol/L, each in the continuum.", "cluster": {"centre": "Si2", "centre's_charge": -0.0, "centre's_neighbours": [{"atoms": "Si2–Si4", "group": "SiH₃, which leaves", "length_ang": 2.346, "bond_order": 1.0, "charge": 0.41}, {"atoms": "Si2–Si1", "group": "SiH₃", "length_ang": 2.346, "bond_order": 1.0, "charge": 0.41, "angle_from_the_leaving_atom": 110}, {"atoms": "Si2–Si3", "group": "SiH₃", "length_ang": 2.346, "bond_order": 1.0, "charge": 0.41, "angle_from_the_leaving_atom": 110}, {"atoms": "Si2–H8", "group": "H", "length_ang": 1.491, "bond_order": 0.96, "charge": -0.09, "angle_from_the_leaving_atom": 109}], "highest_filled_eV": -9.767, "lowest_empty_eV": 1.078}, "etchant_with_its_waters": {"molecules": "OH⁻ + 2 H₂O", "highest_filled_eV": -9.597}}, "mechanism": "associative: the centre takes a new group, and the bond breaks afterwards", "lowest_path_found": [{"point": "the reactants' complex", "molecules": "Si₄H₁₀ + OH⁻ + 2 H₂O", "free_energy_at_25_C_kJ_per_mol": {"ωB97M-V": 30.5, "PBE0-D3(BJ)": 31.7, "r²SCAN-D4": 29.4, "LC-ωPBE-D3(BJ)": 30.9, "CCSD(T)": 32.5, "ωB97M-V in C-PCM": 37.0}, "energy_without_thermal_terms_by_ωB97M-V_kJ_per_mol": -19.8, "centre": "Si2", "centre's_charge": -0.0, "centre's_neighbours": [{"atoms": "Si2–Si4", "group": "SiH₃, which leaves", "length_ang": 2.346, "bond_order": 1.0, "charge": 0.4}, {"atoms": "Si2–Si1", "group": "SiH₃", "length_ang": 2.346, "bond_order": 1.0, "charge": 0.4, "angle_from_the_leaving_atom": 110}, {"atoms": "Si2–Si3", "group": "SiH₃", "length_ang": 2.346, "bond_order": 0.99, "charge": 0.41, "angle_from_the_leaving_atom": 109}, {"atoms": "Si2–H11", "group": "H", "length_ang": 1.488, "bond_order": 0.96, "charge": -0.09, "angle_from_the_leaving_atom": 110}]}, {"point": "saddle 1", "what": "Between the two ends of its descents, Si2–O5 forms.", "unstable_mode_per_cm": "100i", "that_mode_mostly_changes": ["Si2–O5"], "free_energy_at_25_C_kJ_per_mol": {"ωB97M-V": 37.9, "PBE0-D3(BJ)": 44.7, "r²SCAN-D4": 40.9, "LC-ωPBE-D3(BJ)": 45.8, "CCSD(T)": 45.7, "ωB97M-V in C-PCM": 30.0}, "energy_without_thermal_terms_by_ωB97M-V_kJ_per_mol": -20.4, "centre": "Si2", "centre's_charge": 0.14, "centre's_neighbours": [{"atoms": "Si2–Si4", "group": "SiH₃, which leaves", "length_ang": 2.338, "bond_order": 0.98, "charge": 0.4}, {"atoms": "Si2–Si1", "group": "SiH₃", "length_ang": 2.337, "bond_order": 0.98, "charge": 0.4, "angle_from_the_leaving_atom": 119}, {"atoms": "Si2–Si3", "group": "SiH₃", "length_ang": 2.338, "bond_order": 0.99, "charge": 0.4, "angle_from_the_leaving_atom": 119}, {"atoms": "Si2–O5", "group": "OH", "length_ang": 2.235, "bond_order": 0.18, "charge": -0.91, "hydrogen_bonds_accepted": 2, "angle_from_the_leaving_atom": 82}, {"atoms": "Si2–H11", "group": "H", "length_ang": 1.548, "bond_order": 0.81, "charge": -0.24, "angle_from_the_leaving_atom": 98}]}, {"point": "intermediate 1", "what": "an adduct", "molecules": "Si₄H₁₁O⁻ + 2 H₂O", "free_energy_at_25_C_kJ_per_mol": {"ωB97M-V": 20.1, "PBE0-D3(BJ)": 25.6, "r²SCAN-D4": 24.8, "LC-ωPBE-D3(BJ)": 32.8, "CCSD(T)": 27.5, "ωB97M-V in C-PCM": 9.3}, "energy_without_thermal_terms_by_ωB97M-V_kJ_per_mol": -35.1, "centre": "Si2", "centre's_charge": 0.41, "centre's_neighbours": [{"atoms": "Si2–Si4", "group": "SiH₃, which leaves", "length_ang": 2.341, "bond_order": 0.96, "charge": 0.33}, {"atoms": "Si2–Si1", "group": "SiH₃", "length_ang": 2.579, "bond_order": 0.68, "charge": 0.1, "angle_from_the_leaving_atom": 86}, {"atoms": "Si2–Si3", "group": "SiH₃", "length_ang": 2.34, "bond_order": 0.96, "charge": 0.33, "angle_from_the_leaving_atom": 115}, {"atoms": "Si2–O7", "group": "OH", "length_ang": 1.847, "bond_order": 0.4, "charge": -0.89, "hydrogen_bonds_accepted": 2, "angle_from_the_leaving_atom": 98}, {"atoms": "Si2–H11", "group": "H", "length_ang": 1.498, "bond_order": 0.88, "charge": -0.16, "angle_from_the_leaving_atom": 119}]}, {"point": "saddle 2", "what": "Between the two ends of its descents, Si2–Si4 breaks.", "unstable_mode_per_cm": "61i", "that_mode_mostly_changes": ["Si2–Si4"], "free_energy_at_25_C_kJ_per_mol": {"ωB97M-V": 47.7, "PBE0-D3(BJ)": 52.5, "r²SCAN-D4": 52.2, "LC-ωPBE-D3(BJ)": 66.5, "CCSD(T)": 54.5, "ωB97M-V in C-PCM": 38.1}, "energy_without_thermal_terms_by_ωB97M-V_kJ_per_mol": -1.2, "centre": "Si2", "centre's_charge": 0.57, "centre's_neighbours": [{"atoms": "Si2–Si4", "group": "SiH₃, which leaves", "length_ang": 2.793, "bond_order": 0.47, "charge": -0.05}, {"atoms": "Si2–Si1", "group": "SiH₃", "length_ang": 2.415, "bond_order": 0.81, "charge": 0.24, "angle_from_the_leaving_atom": 177}, {"atoms": "Si2–Si3", "group": "SiH₃", "length_ang": 2.341, "bond_order": 0.95, "charge": 0.33, "angle_from_the_leaving_atom": 84}, {"atoms": "Si2–O5", "group": "OH", "length_ang": 1.721, "bond_order": 0.62, "charge": -0.85, "hydrogen_bonds_accepted": 2, "angle_from_the_leaving_atom": 86}, {"atoms": "Si2–H11", "group": "H", "length_ang": 1.494, "bond_order": 0.88, "charge": -0.16, "angle_from_the_leaving_atom": 83}]}, {"point": "intermediate 2", "what": "an intermediate with the bond broken and a new group on the centre", "molecules": "Si₃H₈O + SiH₃⁻ + 2 H₂O", "free_energy_at_25_C_kJ_per_mol": {"ωB97M-V": 33.9, "PBE0-D3(BJ)": 42.8, "r²SCAN-D4": 38.3, "LC-ωPBE-D3(BJ)": 54.8, "CCSD(T)": 42.1, "ωB97M-V in C-PCM": 23.3}, "energy_without_thermal_terms_by_ωB97M-V_kJ_per_mol": -20.9, "centre": "Si2", "centre's_charge": 0.67, "centre's_neighbours": [{"atoms": "Si2–Si4", "group": "SiH₃, which leaves", "length_ang": 4.107, "bond_order": 0, "charge": -0.23}, {"atoms": "Si2–Si1", "group": "SiH₃", "length_ang": 2.351, "bond_order": 0.97, "charge": 0.35, "angle_from_the_leaving_atom": 128}, {"atoms": "Si2–Si3", "group": "SiH₃", "length_ang": 2.353, "bond_order": 0.97, "charge": 0.33, "angle_from_the_leaving_atom": 66}, {"atoms": "Si2–O5", "group": "OH", "length_ang": 1.668, "bond_order": 0.75, "charge": -0.91, "hydrogen_bonds_accepted": 1, "angle_from_the_leaving_atom": 47}, {"atoms": "Si2–H11", "group": "H", "length_ang": 1.493, "bond_order": 0.9, "charge": -0.16, "angle_from_the_leaving_atom": 124}]}, {"point": "saddle 3", "what": "Between the two ends of its descents, H18 moves from O5 to Si4.", "unstable_mode_per_cm": "1003i", "that_mode_mostly_changes": ["O5–H18", "Si4–H18"], "free_energy_at_25_C_kJ_per_mol": {"ωB97M-V": 36.5, "PBE0-D3(BJ)": 41.2, "r²SCAN-D4": 30.8, "LC-ωPBE-D3(BJ)": 53.6, "CCSD(T)": 44.1, "ωB97M-V in C-PCM": 26.5}, "energy_without_thermal_terms_by_ωB97M-V_kJ_per_mol": -8.7, "centre": "Si2", "centre's_charge": 0.69, "centre's_neighbours": [{"atoms": "Si2–Si4", "group": "SiH₃, which leaves", "length_ang": 4.026, "bond_order": 0, "charge": -0.03}, {"atoms": "Si2–Si1", "group": "SiH₃", "length_ang": 2.354, "bond_order": 0.96, "charge": 0.33, "angle_from_the_leaving_atom": 129}, {"atoms": "Si2–Si3", "group": "SiH₃", "length_ang": 2.359, "bond_order": 0.95, "charge": 0.31, "angle_from_the_leaving_atom": 68}, {"atoms": "Si2–O5", "group": "OH", "length_ang": 1.646, "bond_order": 0.82, "charge": -0.97, "hydrogen_bonds_accepted": 1, "angle_from_the_leaving_atom": 44}, {"atoms": "Si2–H11", "group": "H", "length_ang": 1.496, "bond_order": 0.89, "charge": -0.17, "angle_from_the_leaving_atom": 124}], "other_changing_bonds": [{"atoms": "Si4–H18", "length_ang": 1.871, "bond_order": 0.5}, {"atoms": "O5–H18", "length_ang": 1.203, "bond_order": 0.42}]}, {"point": "the products' complex", "molecules": "Si₃H₇O⁻ + SiH₄ + 2 H₂O", "free_energy_at_25_C_kJ_per_mol": {"ωB97M-V": -63.7, "PBE0-D3(BJ)": -42.0, "r²SCAN-D4": -55.7, "LC-ωPBE-D3(BJ)": -48.8, "CCSD(T)": -58.7, "ωB97M-V in C-PCM": -67.9}, "energy_without_thermal_terms_by_ωB97M-V_kJ_per_mol": -111.7, "centre": "Si2", "centre's_charge": 0.73, "centre's_neighbours": [{"atoms": "Si2–Si4", "group": "SiH₄, which leaves", "length_ang": 4.142, "bond_order": 0, "charge": 0.57}, {"atoms": "Si2–Si1", "group": "SiH₃", "length_ang": 2.367, "bond_order": 0.93, "charge": 0.29}, {"atoms": "Si2–Si3", "group": "SiH₃", "length_ang": 2.363, "bond_order": 0.93, "charge": 0.3}, {"atoms": "Si2–O6", "group": "O", "length_ang": 1.609, "bond_order": 0.93, "charge": -1.06, "hydrogen_bonds_accepted": 2}, {"atoms": "Si2–H11", "group": "H", "length_ang": 1.506, "bond_order": 0.86, "charge": -0.2}]}], "barrier": {"at_25_C_kJ_per_mol": {"ωB97M-V": 47.7, "PBE0-D3(BJ)": 52.5, "r²SCAN-D4": 52.2, "LC-ωPBE-D3(BJ)": 66.5, "CCSD(T)": 54.5, "ωB97M-V in C-PCM": 38.1}, "range_over_the_methods_kJ_per_mol": 28.4, "that_range_as_percent_of_ωB97M-V's_barrier": 60, "by_ωB97M-V_it_runs": "from the separate reactants to saddle 2", "its_parts_by_ωB97M-V_kJ_per_mol": {"energy_in_a_vacuum": -110.6, "the_continuum": 109.4, "zero_point_energy": 4.4, "thermal_enthalpy": 3.0, "minus_T_times_entropy": 41.5}, "the_same_rise_by_the_structures'_B3LYP-D4_kJ_per_mol": 69.5}, "rates": [{"celsius": 25, "barrier_by_ωB97M-V_kJ_per_mol": 47.7, "log10_of_the_rate_per_second_with_1_mol_per_L_of_etchant": {"ωB97M-V": 4.4, "PBE0-D3(BJ)": 3.6, "r²SCAN-D4": 3.6, "LC-ωPBE-D3(BJ)": 1.1, "CCSD(T)": 3.2, "ωB97M-V in C-PCM": 6.1}, "log10_of_the_dilute_rate_constant_from_the_separate_reactants_by_ωB97M-V_L_per_mol_s": 4.4}, {"celsius": 80, "barrier_by_ωB97M-V_kJ_per_mol": 55.6, "log10_of_the_rate_per_second_with_1_mol_per_L_of_etchant": {"ωB97M-V": 4.6, "PBE0-D3(BJ)": 3.9, "r²SCAN-D4": 4.0, "LC-ωPBE-D3(BJ)": 1.9, "CCSD(T)": 3.6, "ωB97M-V in C-PCM": 6.1}}], "net_reaction": {"about": "That bond's reaction with the neutral reagent, between separate molecules in the continuum with no explicit water, each at 1 mol/L but for water, which is pure. Against eight measured equilibria, ωB97M-V's net reactions are 28 kJ/mol (109%) too favourable for the four in which HF replaces a borate's OH, and 6 (47%) off on average for the rest.", "smiles": "O + [SiH3][SiH]([SiH3])[SiH3] >> O[SiH]([SiH3])[SiH3] + [SiH4]", "free_energy_at_25_C_kJ_per_mol": {"ωB97M-V": -60.4, "PBE0-D3(BJ)": -39.5, "r²SCAN-D4": -52.9, "LC-ωPBE-D3(BJ)": -45.9, "CCSD(T)": -53.1, "ωB97M-V in C-PCM": -64.4}, "energy_without_thermal_terms_by_ωB97M-V_kJ_per_mol": -42.9}, "other_saddles_or_held_points": {"about": "These are the structures' own B3LYP-D4 energies, with no thermal terms, above the reactants' complex. None is on the paths above.", "list": [{"between": ["the reactants' complex", "intermediate 2"], "is_a_saddle": true, "energy_kJ_per_mol": 57.9, "changing_bonds_ang": ["Si–Si 2.37", "Si–O 2.73"]}, {"between": ["the products' complex", "intermediate 1"], "is_a_saddle": true, "energy_kJ_per_mol": 65.6, "changing_bonds_ang": ["Si–H 1.77", "O–H 1.33"]}]}, "starts_in_the_search": 9465, "series": ["Si–SiH₃, with H or SiH₃ on the centre, in which what changes is the number of SiH₃ groups on the centre", "SiH–SiH₃, with SiH₃ or GeH₃ on the centre, in which what changes is the number of GeH₃ groups on the centre", "MH with three M′H₃ groups, one of which leaves, in which what changes is the elements M and M′", "SiH–SiH₃, with SiH₃ or OSiH₃ on the centre, in which what changes is the number of OSiH₃ groups on the centre", "SiH(SiH₃)₂–SiH₃ with each etchant"], "structures_ang": {"the separate cluster": ["Si -0.854 -2.035 -0.219", "Si -0.554 0.232 0.304", "Si -0.176 1.452 -1.663", "Si 1.281 0.477 1.745", "H 0.366 -2.557 -0.890", "H -1.093 -2.835 1.012", "H -2.010 -2.222 -1.136", "H -1.780 0.748 0.977", "H 1.048 0.942 -2.337", "H 0.017 2.896 -1.365", "H -1.322 1.314 -2.602", "H 1.491 1.907 2.096", "H 1.077 -0.292 3.001", "H 2.510 -0.028 1.078"], "the reactants' complex": ["Si 0.374 -2.137 -0.874", "Si 0.386 0.209 -0.882", "Si 1.204 0.961 -2.948", "Si 1.792 0.994 0.823", "O -1.481 1.934 2.291", "O -3.095 -1.319 0.490", "O -1.580 -0.639 2.464", "H -0.630 -2.669 -1.833", "H 1.716 -2.631 -1.285", "H 0.076 -2.676 0.478", "H -0.999 0.721 -0.691", "H 1.236 2.447 -3.002", "H 0.359 0.471 -4.070", "H 2.589 0.457 -3.151", "H 3.199 0.653 0.475", "H 1.695 2.470 0.965", "H 1.475 0.364 2.130", "H -0.763 2.231 2.867", "H -2.907 -0.683 -0.215", "H -2.467 -1.050 1.260", "H -0.699 -1.018 2.338", "H -1.479 0.909 2.369"], "saddle 1": ["Si 0.591 1.686 -1.867", "Si 1.089 0.551 0.115", "Si 1.439 -1.759 0.016", "Si 0.468 1.526 2.147", "O -1.092 0.069 0.033", "O -1.926 -1.307 -2.048", "O -1.878 -1.596 1.913", "H -0.541 2.639 -1.683", "H 1.735 2.479 -2.407", "H 0.185 0.743 -2.948", "H 2.606 0.855 0.178", "H 2.101 -2.219 1.273", "H 0.248 -2.624 -0.191", "H 2.396 -2.062 -1.089", "H 0.034 0.503 3.139", "H -0.673 2.471 1.976", "H 1.569 2.301 2.793", "H -1.576 -0.955 1.193", "H -1.390 -1.010 -2.797", "H -1.590 -0.765 -1.264", "H -2.153 -2.390 1.433", "H -1.642 0.865 0.083"], "intermediate 1": ["Si -0.256 -2.434 -1.694", "Si -0.439 -0.576 0.085", "Si -0.050 0.938 -1.657", "Si 1.486 -1.514 1.030", "O -2.545 2.642 0.595", "O 1.403 2.363 1.772", "O -0.737 0.751 1.334", "H 1.023 -2.738 -2.435", "H -0.618 -3.778 -1.111", "H -1.250 -2.305 -2.822", "H -1.771 -1.205 0.354", "H 1.206 0.549 -2.359", "H -1.142 0.867 -2.671", "H 0.088 2.382 -1.298", "H 2.622 -1.371 0.074", "H 1.327 -2.976 1.283", "H 1.947 -0.919 2.323", "H -2.019 3.351 0.197", "H 2.015 1.840 2.311", "H 0.624 1.765 1.629", "H -1.040 0.408 2.191", "H -1.876 1.961 0.870"], "saddle 2": ["Si 1.923 -0.672 1.244", "Si 0.146 0.686 0.334", "Si -1.452 0.370 2.015", "Si -1.860 2.233 -0.844", "O 0.140 -0.226 -1.126", "O -0.559 -2.944 -0.913", "O 2.379 -0.828 -2.687", "H 1.553 -2.102 1.502", "H 2.332 -0.133 2.581", "H 3.191 -0.741 0.447", "H 0.841 2.004 0.439", "H -0.912 -0.148 3.310", "H -2.438 -0.642 1.538", "H -2.210 1.616 2.321", "H -1.822 3.527 -0.061", "H -3.336 1.895 -0.770", "H -1.768 2.756 -2.267", "H -0.530 0.129 -1.742", "H -0.057 -3.274 -0.153", "H -0.299 -1.999 -0.983", "H 3.127 -0.897 -2.075", "H 1.612 -0.610 -2.111"], "intermediate 2": ["Si 2.415 0.303 -1.669", "Si 0.393 1.340 -1.063", "Si -1.395 0.166 -2.044", "Si -2.415 -0.017 1.609", "O 0.265 1.430 0.598", "O 0.473 -2.314 1.113", "O 2.062 -0.151 1.929", "H 3.588 0.962 -1.033", "H 2.580 0.390 -3.146", "H 2.422 -1.133 -1.285", "H 0.402 2.718 -1.638", "H -2.697 0.871 -1.918", "H -1.095 0.037 -3.500", "H -1.536 -1.206 -1.491", "H -2.247 -1.537 1.586", "H -3.745 0.041 0.874", "H -2.945 0.097 3.032", "H -0.622 1.040 0.971", "H 1.056 -1.588 1.429", "H -0.427 -1.960 1.223", "H 1.444 0.512 1.538", "H 2.022 -0.001 2.886"], "saddle 3": ["Si 2.465 0.360 -1.599", "Si 0.521 1.443 -0.827", "Si -1.305 0.556 -2.030", "Si -2.343 0.018 1.617", "O 0.336 1.283 0.800", "O 0.284 -2.585 0.746", "O 1.887 -0.617 1.890", "H 3.687 0.824 -0.884", "H 2.658 0.638 -3.050", "H 2.374 -1.115 -1.428", "H 0.639 2.879 -1.229", "H -0.981 0.602 -3.485", "H -1.571 -0.865 -1.678", "H -2.567 1.321 -1.837", "H -2.359 -1.486 1.414", "H -3.620 0.400 0.905", "H -2.782 0.101 3.063", "H -0.730 0.836 1.135", "H -0.613 -2.240 0.888", "H 0.868 -1.920 1.180", "H 1.339 0.145 1.556", "H 1.815 -0.578 2.855"], "the products' complex": ["Si -2.364 0.892 0.207", "Si -0.218 0.986 1.201", "Si 0.964 2.676 0.047", "Si 0.080 -1.664 -1.968", "O 3.066 -0.535 0.509", "O 0.563 -0.419 1.258", "O -0.705 -2.638 1.814", "H -3.173 -0.261 0.701", "H -2.325 0.785 -1.278", "H -3.132 2.132 0.527", "H -0.487 1.579 2.559", "H 0.165 3.937 -0.006", "H 1.267 2.297 -1.362", "H 2.265 3.016 0.694", "H 1.242 -2.383 -1.392", "H -0.158 -2.166 -3.347", "H 0.360 -0.212 -2.027", "H 3.067 -0.961 -0.360", "H -1.130 -1.922 -1.154", "H 2.093 -0.498 0.778", "H -1.209 -2.861 1.018", "H -0.229 -1.778 1.581"]}, "run_times": ["search by a learned potential (OrbMol-v2) plus a model of solvation, 4 runs (8 to 22 atoms): 17 to 1,535 s each on 16 vCPUs (AMD EPYC).", "convergence of saddles, with the descents to their ends, by B3LYP-D4 in C-PCM water, in PySCF, 5 runs (22 atoms): 456 to 810 s each on 8 vCPUs (AMD EPYC, Intel Xeon).", "relaxation of the lowest candidates by B3LYP-D4 in C-PCM water, in PySCF, 5 runs (22 atoms): 52 to 331 s each on 8 vCPUs (AMD EPYC, Intel Xeon).", "vibrations by B3LYP-D4 in C-PCM water, in PySCF, 8 runs (14 to 22 atoms): 98 to 481 s each on 16 vCPUs (AMD EPYC, Intel Xeon).", "def2-TZVPD single points in PySCF, in four functionals in SMD water, and in ωB97M-V also in C-PCM and a vacuum, 14 runs (3 to 22 atoms): 18 to 658 s each on 4 vCPUs (AMD EPYC, Intel Xeon).", "relaxation of the lowest candidates by B3LYP-D4 in C-PCM water, in PySCF, 5 runs (3 to 14 atoms): 15 to 125 s each on 4 vCPUs (AMD EPYC).", "vibrations by B3LYP-D4 in C-PCM water, in PySCF, 4 runs (3 to 12 atoms): 7 to 205 s each on 4 vCPUs (AMD EPYC).", "search by a learned potential (OrbMol-v2) plus a model of solvation, 2 runs (3 to 5 atoms): 10 to 16 s each on 4 vCPUs (AMD EPYC)."]}